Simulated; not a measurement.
{"defect": "N in place of O", "place": "0.2 Å into the amorphous Al₂O₃ from interface 1, amorphous In₃GaZn₂O₈ under amorphous Al₂O₃", "stack": "amorphous Al₂O₃ on amorphous In₃GaZn₂O₈", "series": ["N on the O site in a stack of amorphous Al₂O₃ on amorphous In₃GaZn₂O₈, by its depth at interface 1, amorphous In₃GaZn₂O₈ under amorphous Al₂O₃"], "model": "The clean cell has 270 atoms and is 11.0 × 11.0 Å in the plane. It repeats 15 Å of amorphous In₃GaZn₂O₈ and 12 Å of amorphous Al₂O₃, with no vacuum. The periodic stack has 15 Å of amorphous In₃GaZn₂O₈ and 12 Å of amorphous Al₂O₃, with two abrupt interfaces and no hydrogen. Both glasses were melted and quenched together, with walls to keep their cations from mixing, on the learned potential NEP89, and then annealed on the learned potential PET-MAD, while a restraint kept the layers from polarising along the normal. This one was chosen from 8 that r²SCAN relaxed, by their energies, gaps, built-in fields and odd coordinations. It was quenched as InGaZnO₄, and In then replaced half of the Ga, evenly in depth and on the sites with more neighbours. r²SCAN aged it by keeping whichever of 882 local disturbances lowered it, and relaxed its atoms and its period at a fixed area. The glass rearranged on that replacement, with atoms moving by up to 2.1 Å, so a site may have other neighbours than in the InGaZnO₄ stack. It is one model of many possible local structures.", "method": "Plane-wave PAW DFT in our DFT code, with waves that fade out about a cutoff of 510 eV and end at 561, the one k-point (¼, ¼, ¼) and 0.01 eV of Gaussian smearing. The meta-GGA r²SCAN and the screened hybrid HSE06 each relaxed all the atoms, at a fixed lattice. The learned potential PET-MAD, which knows no charge, relaxed 50 starts near this site and proposed 15 forms. Rough neutral single points, and then the relaxed states' orbitals, suggested which charges could be stable with the Fermi level between about -0.1 and 3.9 eV on HSE06's scale below. No charge past ±4 was tried, nor past ±2 in a cell that differs from the clean one only by an O atom or an added H. This case is an exception, as its search went on to +5. r²SCAN relaxed the likeliest forms, and some that were built by rule, with the charge +5, +4, +3, +2, +1, 0 or −1. In each charge that it held, it also relaxed any new form among the lowest two that another learned potential found from those forms and 32 or more distortions. That search had two rounds, whose starts and forms are counted together, repeats included. The second had more and other distortions, and handed up to twice as many forms to r²SCAN. There were also starts with the guest bonded to nearby O atoms, as nitrite, sulfite or selenite, and with any H of its own as a proton beside it. In the end, in the model of the images, one Gaussian and its dipole were replaced, unless that gave a lower energy, by three Gaussian charges of either sign, at the defect's centre and 4 Å above and below it, which add up to its own and are fitted to the far atoms' potential. The forms were then ranked again. HSE06 relaxed the lowest of them and further starts, with the charge +5, +4, +3, +2, +1, 0 or −1. Each charge's lowest state was then solved again, in every functional, with a free spin and a search for lower electronic states. A charge counts only if it stays at the defect. Its periodic images are removed by this study's own solution of Komsa and Pasquarello's model, with a Gaussian charge and a fitted dipole between layers of calculated permittivity, lined up at the far atoms. As a check, HSE06 relaxed each state again in a cell of twice the area, without that search. A layer's band edges are calculated apart, in the same functional on a k-mesh, and lined up by the potential at its inner atoms. They are the bulk material's, and lack a thin layer's confinement, though a monolayer's are those of the lone sheet. A crystal's have r²SCAN's shift from spin–orbit coupling, which nothing else has, and a glass's lie in the tails of its bands. No energy has vibrations or temperature.", "known_errors": "Against 10 measured levels of dangling bonds at Si and SiC under SiO₂, HSE06 was 0.58 eV off on average (28% of the gap). That failed our check, as it did no better between like cases than predicting no change. On Si its +1/0 levels were on average 0.31 eV too low (28%), and its 0/−1 levels 0.13 eV too high (12%). On SiC those of a C adatom over a second-layer C, which may not be the measured centre, were 2.01 eV too high (62%). Against 46 measured levels of main-group defects in bulk crystals, placed in the middle of such stacks' channels, HSE06 gave a value for 43, and was 0.13 eV off on average (7% of the gap). That missed our marks, but beat predicting no change between like cases. Against 24 measured levels of transition metals placed likewise, HSE06 was 0.18 eV off on average (13% of the gap). That passed our check. Against 9 measured levels in insulators, which are less surely assigned, HSE06 gave a value for 7, and was 0.54 eV off on average (8% of the insulator's calculated gap), mostly too low. That missed our marks, but beat predicting no change between like cases. Against 36 measured valence offsets at insulators, HSE06 was 0.73 eV off on average (36% of their size), mostly too low. That missed our marks, but beat predicting no change between like cases. HSE06's isotropic hyperfine couplings were a median of 22% from 9 measured ones. That missed our marks, but beat predicting no change between like cases. A 4×4 k-mesh moved r²SCAN's formation energies of seven defects by up to 0.03 eV (about 1%) in a stack on Si that is 12 Å wide, and a Si vacancy's by 0.18 eV (about 5%) in one of 11 Å. The search for forms had one round unless the method says two, and it can miss a lower one, above all in a glass. After one round, a harder search put some charge over 0.1 eV lower in r²SCAN in 18 of 70 random defects, by 0.55 eV on average (19% of those formation energies) and up to 1.3. After two, a third round did so in 8 of 50 others, by 0.47 eV on average (23% of those formation energies) and up to 1.0. A state with fewer than two unpaired electrons had our DFT code's light search for lower electronic states, and its standard one lowered none of 180 such states. In 139 defects, VASP's r²SCAN levels on the same structures differed by 0.02 eV on average (0.8% of the first layer's HSE06 gap).", "notes": ["In HSE06 these atoms have left their sites in the clean stack, by up to 2.0 Å: in charge +5 and +4, N271 and Al149. The energies and levels of such a charge include that rearrangement.", "A cell of twice the area moves HSE06's energy of charge +3 by +0.18 eV and +2 by +0.20 eV, so the values aren't converged to better than that.", "In a cell of twice the area, charge +2 relaxed to other bonds, which is part of its change there.", "In HSE06's charge +5 the atoms that have moved or rebonded reach nearly or right across the cell, so that form may need its own periodic images. ", "In HSE06 the far atoms' potential fits the model of charge +5 poorly, so its correction is less sure.", "The defect may have further levels in its own layer's wider gap, since a charge whose orbital lies in the bands of amorphous In₃GaZn₂O₈ can't be kept on it here.", "A level within about 1 eV of an edge of amorphous Al₂O₃ may be that of a carrier which the glass traps by itself, beside the defect.", "In HSE06 the valence band of amorphous Al₂O₃ reaches into the gap of amorphous In₃GaZn₂O₈, to 0.16 eV, so a level or a Fermi level under that lies in that band."], "conventions": "Edges, levels and orbitals count from each functional's own valence edge of amorphous In₃GaZn₂O₈, where that layer comes nearest to the defect. A formation energy has the Fermi level there, and exchanges atoms with N₂ molecules and O₂ molecules. Atoms keep their numbers in the clean stack. The near atoms' places count from the defect's centre, with z across the layers. Each is at its periodic image nearest that, so a bond may cross the cell's edge. An IAO charge is an atom's charge in our DFT code's intrinsic atomic orbitals. A distortion includes any shift of whole layers against each other, which so small a cell can exaggerate.", "the_site_in_the_clean_stack_in_HSE06": {"atoms": [{"atom": "O134", "bonds_angstrom": ["Al 1.771", "Al 1.800", "Al 2.092"], "bond_angles_degrees": [92.6, 125.7, 127.1], "iao_charge": -0.89}]}, "band_edges_eV": {"HSE06": {"amorphous In₃GaZn₂O₈": {"valence": 0.0, "conduction": 2.26}, "amorphous Al₂O₃": {"valence": 0.16, "conduction": 5.6}}, "HISS": {"amorphous In₃GaZn₂O₈": {"valence": 0.0, "conduction": 3.19}, "amorphous Al₂O₃": {"valence": 0.08, "conduction": 6.58}}, "TASK": {"amorphous In₃GaZn₂O₈": {"valence": 0.0, "conduction": 2.07}, "amorphous Al₂O₃": {"valence": 0.05, "conduction": 6.16}}, "r²SCAN": {"amorphous In₃GaZn₂O₈": {"valence": 0.0, "conduction": 1.18}, "amorphous Al₂O₃": {"valence": 0.15, "conduction": 4.52}}}, "lowest held charges as the Fermi level rises through the gap of amorphous In₃GaZn₂O₈": {"HSE06": ["+5", "+4", "+2", "+1", "−1"], "HISS": ["+5", "+4", "+2", "0", "−1"], "TASK": ["+5", "+2", "+1", "−1"], "r²SCAN": ["+4", "+2", "+1", "0", "−1"]}, "charge_transition_levels": [{"charges": "+5/+4", "eV": {"HSE06": 0.86, "HISS": 1.15, "TASK": 0.08}, "against amorphous In₃GaZn₂O₈": {"in the gap": ["HSE06", "HISS", "TASK"]}, "in_HSE06": {"both_charges_can_be_the_lowest": true, "mass_weighted_distortion_angstrom_root_u": 18.3, "note": "The two charges differ in their bonds, so the distortion and any relaxation energy include that rebonding, which may have a barrier.", "from the edges of amorphous In₃GaZn₂O₈, eV": {"over_valence": 0.86, "under_conduction": 1.4}, "from the edges of amorphous Al₂O₃, eV": {"over_valence": 0.7, "under_conduction": 4.74}}}, {"charges": "+4/+3", "eV": {"HSE06": 1.34, "HISS": 1.85, "TASK": 0.51, "r²SCAN": 0.45}, "against amorphous In₃GaZn₂O₈": {"in the gap": ["HSE06", "HISS", "TASK", "r²SCAN"]}, "in_HSE06": {"both_charges_can_be_the_lowest": false, "mass_weighted_distortion_angstrom_root_u": 6.9, "note": "The two charges differ in their bonds, so the distortion and any relaxation energy include that rebonding, which may have a barrier.", "from the edges of amorphous In₃GaZn₂O₈, eV": {"over_valence": 1.34, "under_conduction": 0.93}, "from the edges of amorphous Al₂O₃, eV": {"over_valence": 1.17, "under_conduction": 4.27}, "at the fixed atoms of charge +3": {"vertical_level_eV": -0.67, "relaxation_energy_eV": 2.01}, "eV in a cell of twice the area": 1.46}}, {"charges": "+4/+2", "eV": {"HSE06": 1.29, "HISS": 1.84, "TASK": 0.07, "r²SCAN": 0.28}, "against amorphous In₃GaZn₂O₈": {"in the gap": ["HSE06", "HISS", "TASK", "r²SCAN"]}, "in_HSE06": {"both_charges_can_be_the_lowest": true, "mass_weighted_distortion_angstrom_root_u": 13.5, "note": "The two charges differ in their bonds, so the distortion and any relaxation energy include that rebonding, which may have a barrier.", "from the edges of amorphous In₃GaZn₂O₈, eV": {"over_valence": 1.29, "under_conduction": 0.97}, "from the edges of amorphous Al₂O₃, eV": {"over_valence": 1.13, "under_conduction": 4.31}, "eV in a cell of twice the area": 1.36}}, {"charges": "+3/+2", "eV": {"HSE06": 1.24, "HISS": 1.83, "TASK": -0.37, "r²SCAN": 0.12}, "against amorphous In₃GaZn₂O₈": {"in the gap": ["HSE06", "HISS", "r²SCAN"], "under the valence edge": ["TASK"]}, "in_HSE06": {"both_charges_can_be_the_lowest": false, "mass_weighted_distortion_angstrom_root_u": 10.3, "note": "The two charges differ in their bonds, so the distortion and any relaxation energy include that rebonding, which may have a barrier.", "from the edges of amorphous In₃GaZn₂O₈, eV": {"over_valence": 1.24, "under_conduction": 1.02}, "from the edges of amorphous Al₂O₃, eV": {"over_valence": 1.08, "under_conduction": 4.36}, "eV in a cell of twice the area": 1.27}}, {"charges": "+2/+1", "eV": {"HSE06": 1.42, "HISS": 1.99, "TASK": 0.42, "r²SCAN": 0.55}, "against amorphous In₃GaZn₂O₈": {"in the gap": ["HSE06", "HISS", "TASK", "r²SCAN"]}, "in_HSE06": {"both_charges_can_be_the_lowest": true, "mass_weighted_distortion_angstrom_root_u": 9.4, "note": "The two charges differ in their bonds, so the distortion and any relaxation energy include that rebonding, which may have a barrier.", "from the edges of amorphous In₃GaZn₂O₈, eV": {"over_valence": 1.42, "under_conduction": 0.84}, "from the edges of amorphous Al₂O₃, eV": {"over_valence": 1.25, "under_conduction": 4.18}, "eV in a cell of twice the area": 1.24}}, {"charges": "+1/0", "eV": {"HSE06": 1.65, "HISS": 1.9, "TASK": 0.64, "r²SCAN": 0.63}, "against amorphous In₃GaZn₂O₈": {"in the gap": ["HSE06", "HISS", "TASK", "r²SCAN"]}, "in_HSE06": {"both_charges_can_be_the_lowest": false, "mass_weighted_distortion_angstrom_root_u": 10.8, "note": "The two charges differ in their bonds, so the distortion and any relaxation energy include that rebonding, which may have a barrier.", "from the edges of amorphous In₃GaZn₂O₈, eV": {"over_valence": 1.65, "under_conduction": 0.62}, "from the edges of amorphous Al₂O₃, eV": {"over_valence": 1.48, "under_conduction": 3.96}, "eV in a cell of twice the area": 1.63}}, {"charges": "+1/−1", "eV": {"HSE06": 1.53, "HISS": 2.0, "TASK": 0.53, "r²SCAN": 0.64}, "against amorphous In₃GaZn₂O₈": {"in the gap": ["HSE06", "HISS", "TASK", "r²SCAN"]}, "in_HSE06": {"both_charges_can_be_the_lowest": true, "mass_weighted_distortion_angstrom_root_u": 11.9, "note": "The two charges differ in their bonds, so the distortion and any relaxation energy include that rebonding, which may have a barrier.", "from the edges of amorphous In₃GaZn₂O₈, eV": {"over_valence": 1.53, "under_conduction": 0.73}, "from the edges of amorphous Al₂O₃, eV": {"over_valence": 1.36, "under_conduction": 4.07}, "eV in a cell of twice the area": 1.53}}, {"charges": "0/−1", "eV": {"HSE06": 1.41, "HISS": 2.1, "TASK": 0.41, "r²SCAN": 0.64}, "against amorphous In₃GaZn₂O₈": {"in the gap": ["HSE06", "HISS", "TASK", "r²SCAN"]}, "in_HSE06": {"both_charges_can_be_the_lowest": false, "mass_weighted_distortion_angstrom_root_u": 6.5, "note": "The two charges differ in their bonds, so the distortion and any relaxation energy include that rebonding, which may have a barrier.", "from the edges of amorphous In₃GaZn₂O₈, eV": {"over_valence": 1.41, "under_conduction": 0.85}, "from the edges of amorphous Al₂O₃, eV": {"over_valence": 1.25, "under_conduction": 4.19}, "at the fixed atoms of charge 0": {"vertical_level_eV": 3.3, "relaxation_energy_eV": 1.88}, "eV in a cell of twice the area": 1.43}}], "U = E(q+1) + E(q−1) − 2E(q), in eV, by q": {"+4": {"HSE06": 0.47, "HISS": 0.71, "TASK": 0.43}, "+3": {"HSE06": -0.09, "HISS": -0.02, "TASK": -0.88, "r²SCAN": -0.32}, "+2": {"HSE06": 0.18, "HISS": 0.16, "TASK": 0.79, "r²SCAN": 0.43}, "+1": {"HSE06": 0.23, "HISS": -0.09, "TASK": 0.22, "r²SCAN": 0.08}, "0": {"HSE06": -0.23, "HISS": 0.2, "TASK": -0.23, "r²SCAN": 0.02}}, "charge_states": [{"charge": "+5", "formation_energy_eV": {"HSE06": -1.11, "HISS": -3.24}, "in_HSE06": {"net_spin_moment_mu_B": 0, "atoms": [{"atom": "N271", "bonds_angstrom": {"O105": 1.222, "O82": 1.274}, "bond_angles_degrees": [115.6], "iao_charge": 0.38}, {"atom": "In13", "bonds_angstrom": {"O258": 2.118, "O140": 2.131, "O129": 2.172, "O245": 2.191, "O95": 2.221}, "iao_charge": 1.21, "iao_charge_in_the_clean_stack": 1.19}, {"atom": "O85", "bonds_angstrom": {"Ga18": 1.846, "In6": 2.03, "Zn43": 2.081}, "bond_angles_degrees": [91.5, 132.9, 135.2], "iao_charge": -0.91, "iao_charge_in_the_clean_stack": -0.89}, {"atom": "Ga18", "bonds_angstrom": {"O85": 1.846, "O193": 1.913, "O129": 1.944, "O246": 1.962, "O253": 2.033}, "iao_charge": 1.07, "iao_charge_in_the_clean_stack": 1.06}, {"atom": "O78", "bonds_angstrom": {"In40": 2.001, "In30": 2.07}, "bond_angles_degrees": [113.8], "iao_charge": -0.87, "iao_charge_in_the_clean_stack": -0.83}, {"atom": "In23", "bonds_angstrom": {"O227": 2.003, "O95": 2.034, "O140": 2.1, "O232": 2.184, "O238": 2.204}, "iao_charge": 1.18, "iao_charge_in_the_clean_stack": 1.18}, {"atom": "O258", "bonds_angstrom": {"Zn50": 1.948, "In6": 2.081, "In13": 2.118}, "bond_angles_degrees": [91.9, 93.1, 122.4], "iao_charge": -0.99, "iao_charge_in_the_clean_stack": -0.96}, {"atom": "In24", "bonds_angstrom": {"O195": 1.997, "O263": 2.09, "O91": 2.092, "O248": 2.212}, "bond_angles_degrees": [91.4, 100.0, 104.2, 106.9, 123.7, 123.8], "iao_charge": 1.19, "iao_charge_in_the_clean_stack": 1.16}], "new_bonds_angstrom": {"In3–O132": 2.26, "Ga18–O129": 1.94, "Ga18–O193": 1.91, "In23–O238": 2.2, "In30–O127": 2.26, "In31–O218": 2.15, "In38–O138": 2.29, "Zn43–O104": 2.07, "Zn47–O268": 1.99, "O73–Al151": 1.92, "O82–N271": 1.27, "O98–Al182": 2.01, "O105–N271": 1.22, "O115–Al182": 1.93, "O139–Al141": 2.04, "Al149–O246": 1.72, "Al149–O253": 1.81}, "broken_bonds_angstrom": {"In13–O85": 2.54, "Ga18–O78": 3.08, "In23–O258": 2.99, "In24–O132": 2.92, "In30–O218": 3.02, "In40–O105": 4.05, "In40–O246": 2.7, "Zn41–O81": 2.96, "Zn43–O193": 2.37, "Zn47–O240": 3.44, "O82–Al171": 2.67, "O82–Al176": 2.96, "O105–Al149": 3.11, "O124–Al155": 2.5, "Al151–O233": 2.59, "Al176–O228": 2.6}, "largest_move_of_a_host_atom_angstrom": {"within 5 Å": 2.05, "beyond": 0.94}, "localised_orbitals": [{"eV": 2.2, "spin": "both", "filling": 0.0, "share_on_the_near_atoms": 0.44, "largest_shares": {"N271": 0.22, "O105": 0.1, "O82": 0.07}}, {"eV": 2.24, "spin": "both", "filling": 0.0, "share_on_the_near_atoms": 0.55, "largest_shares": {"N271": 0.27, "O105": 0.13, "O82": 0.09}}], "included_correction_for_periodic_images_eV": 2.12, "near_atoms_angstrom": {"N271": [1.22, -0.12, 0.72], "O105": [1.28, 0.8, -0.08], "Al179": [-1.9, -0.23, -0.66], "O62": [-1.92, 1.09, 0.56], "O112": [-1.04, 0.04, -2.14], "O106": [-1.78, -1.96, -0.19], "O82": [2.11, -0.11, 1.64], "O210": [-0.61, 0.32, 2.66], "Al182": [-0.91, 1.91, 1.86], "Al171": [0.0, -1.33, 2.74], "O130": [1.92, -0.29, -2.38], "O113": [0.7, 2.7, 1.5], "O229": [0.92, -2.52, 1.85], "O204": [2.7, -1.97, -0.07], "In31": [0.23, -1.43, -3.1], "O84": [-0.79, 3.12, -1.28], "Al149": [3.14, -1.21, -1.56], "In40": [3.09, 0.77, -3.71], "O246": [4.67, -0.51, -1.92], "O253": [3.54, -2.78, -2.36], "O193": [-4.34, -3.04, -1.94], "Zn43": [-3.2, -2.89, -4.02], "O85": [-4.33, -1.16, -3.85], "O78": [3.43, -0.76, -4.95], "In6": [-4.15, 0.7, -4.66], "Ga18": [5.35, -2.05, -2.92], "In30": [2.01, -0.95, -6.44], "O245": [-3.41, -2.55, -5.99], "O129": [5.09, -3.09, -4.54], "O258": [-5.11, 0.4, -6.48], "In13": [-5.41, -1.67, -6.1], "Zn50": [-3.58, 1.06, -7.47], "O140": [3.88, -1.64, -7.37], "O248": [3.57, 3.47, -6.95], "O95": [-4.71, -2.0, -8.18], "O195": [-4.12, 2.64, -8.43], "O263": [-5.04, -5.12, -7.14], "In23": [4.88, -0.8, -9.02], "In24": [5.5, 3.99, -7.91], "O232": [3.32, -1.9, -10.07], "O227": [4.27, 0.83, -10.02], "O91": [4.56, 4.29, -9.76], "O238": [-4.67, -0.93, -10.67]}}}, {"charge": "+4", "formation_energy_eV": {"HSE06": -0.25, "HISS": -2.09, "r²SCAN": 3.57}, "in_HSE06": {"net_spin_moment_mu_B": 1, "atoms": [{"atom": "N271", "bonds_angstrom": {"O82": 1.322, "O105": 1.39}, "bond_angles_degrees": [107.7], "iao_charge": 0.16}, {"atom": "In40", "bonds_angstrom": {"O78": 2.039, "O90": 2.049, "O130": 2.098, "O103": 2.104, "O246": 2.338}, "iao_charge": 1.26, "iao_charge_in_the_clean_stack": 1.28}, {"atom": "O105", "bonds_angstrom": {"N271": 1.39, "Al169": 1.816, "Al149": 1.822}, "bond_angles_degrees": [103.7, 108.0, 145.2], "iao_charge": -0.51, "iao_charge_in_the_clean_stack": -0.91}, {"atom": "Zn47", "bonds_angstrom": {"O246": 1.915, "O216": 1.939, "O226": 2.049, "O268": 2.075}, "bond_angles_degrees": [77.6, 91.8, 107.2, 111.9, 132.5, 134.8], "iao_charge": 1.54, "iao_charge_in_the_clean_stack": 1.53}, {"atom": "O240", "bonds_angstrom": {"Al164": 1.767, "Al153": 1.769, "Al172": 1.916}, "bond_angles_degrees": [106.3, 120.1, 124.4], "iao_charge": -0.91, "iao_charge_in_the_clean_stack": -0.94}, {"atom": "O82", "bonds_angstrom": {"N271": 1.322, "Al172": 1.996, "Al153": 2.065}, "bond_angles_degrees": [93.1, 110.2, 125.0], "iao_charge": -0.42, "iao_charge_in_the_clean_stack": -0.87}, {"atom": "Al171", "bonds_angstrom": {"O229": 1.737, "O228": 1.756, "O210": 1.767, "O205": 1.786}, "bond_angles_degrees": [88.7, 95.9, 96.0, 109.3, 111.6, 144.5], "iao_charge": 1.31, "iao_charge_in_the_clean_stack": 1.28}, {"atom": "Al176", "bonds_angstrom": {"O239": 1.751, "O223": 1.786, "O202": 1.793, "O221": 1.831}, "bond_angles_degrees": [98.9, 102.8, 103.8, 106.4, 108.1, 133.2], "iao_charge": 1.37, "iao_charge_in_the_clean_stack": 1.31}], "new_bonds_angstrom": {"Ga18–O129": 2.05, "In31–O218": 2.45, "Zn47–O268": 2.07, "O73–Al151": 1.92, "O82–N271": 1.32, "O98–Al182": 2.15, "O105–N271": 1.39, "O115–Al182": 1.93, "O139–Al141": 2.08, "Al149–O246": 1.74}, "broken_bonds_angstrom": {"In40–O105": 3.63, "Zn47–O240": 3.23, "O82–Al171": 2.61, "O82–Al176": 2.7, "Al151–O233": 2.62, "Al176–O228": 2.53}, "largest_move_of_a_host_atom_angstrom": {"within 5 Å": 1.28, "beyond": 0.62}, "hirshfeld_spins": {"N271": 0.63, "O82": 0.17}, "hyperfine_couplings_MHz": [{"atom": "N271", "isotope": "N-14", "isotropic": 45.9, "principal_values": [-0.2, 2.4, 135.4]}, {"atom": "O82", "isotope": "O-17", "isotropic": -19.7, "principal_values": [-80.5, 9.4, 11.9]}, {"atom": "Al172", "isotope": "Al-27", "isotropic": 31.7, "principal_values": [28.3, 28.6, 38.3]}, {"atom": "O105", "isotope": "O-17", "isotropic": -6.2, "principal_values": [-31.6, 5.2, 7.9]}], "localised_orbitals": [{"eV": 2.94, "spin": "down", "filling": 0.0, "share_on_the_near_atoms": 0.96, "largest_shares": {"N271": 0.61, "O82": 0.16}}], "included_correction_for_periodic_images_eV": 1.51, "near_atoms_angstrom": {"N271": [1.34, 0.16, 0.96], "Al179": [-2.02, -0.24, -0.66], "O105": [2.0, 0.76, -0.11], "O62": [-1.98, 1.07, 0.58], "O112": [-1.21, 0.06, -2.15], "O106": [-1.78, -1.96, -0.22], "Al182": [-0.86, 1.88, 1.78], "O210": [-0.61, 0.39, 2.73], "O82": [2.24, -0.1, 1.89], "Al149": [2.69, -0.57, -1.15], "Al171": [0.05, -1.25, 2.74], "O130": [1.66, -0.3, -2.5], "O113": [0.72, 2.7, 1.35], "O229": [0.93, -2.43, 1.81], "O204": [2.73, -1.88, -0.06], "Al169": [2.17, 2.49, 0.4], "In31": [0.07, -1.49, -3.02], "O84": [-0.76, 3.09, -1.3], "Al172": [2.85, -1.99, 1.76], "O216": [-3.8, -0.46, -0.73], "O205": [-1.59, -1.87, 3.08], "O228": [0.58, -1.22, 4.41], "Al153": [4.17, 0.64, 1.92], "O246": [4.23, -0.22, -1.89], "In40": [3.03, 0.86, -3.58], "O240": [4.53, -1.08, 1.67], "O239": [1.65, 1.03, 4.61], "O221": [2.92, -1.9, 3.83], "Al176": [2.89, -0.2, 4.51], "Zn47": [-5.4, 0.63, -0.86], "O226": [-5.29, 1.16, 1.12], "O90": [2.24, 2.58, -4.35], "O202": [4.16, 0.76, 3.67], "Al164": [-4.94, -1.75, 2.23], "O78": [3.54, -0.84, -4.6], "O268": [5.22, 2.67, -0.91], "O103": [4.89, 1.81, -3.89], "O223": [3.52, -0.31, 6.18]}}, "change of HSE06's formation energy in a cell of twice the area, eV": 0.05}, {"charge": "+3", "formation_energy_eV": {"HSE06": 1.09, "HISS": -0.24, "r²SCAN": 4.02}, "in_HSE06": {"net_spin_moment_mu_B": 0, "atoms": [{"atom": "N271", "bonds_angstrom": {"O105": 1.432, "O82": 1.452, "Al182": 1.941}, "bond_angles_degrees": [104.8, 108.8, 110.9], "iao_charge": -0.21}, {"atom": "In40", "bonds_angstrom": {"O78": 2.048, "O90": 2.056, "O130": 2.102, "O103": 2.116, "O246": 2.283}, "iao_charge": 1.25, "iao_charge_in_the_clean_stack": 1.28}, {"atom": "O105", "bonds_angstrom": {"N271": 1.432, "Al149": 1.779, "Al169": 1.788}, "bond_angles_degrees": [103.2, 111.1, 144.5], "iao_charge": -0.54, "iao_charge_in_the_clean_stack": -0.91}, {"atom": "Zn47", "bonds_angstrom": {"O246": 1.927, "O216": 1.936, "O226": 2.049, "O268": 2.086}, "bond_angles_degrees": [77.3, 93.6, 106.4, 110.7, 134.1, 135.9], "iao_charge": 1.54, "iao_charge_in_the_clean_stack": 1.53}, {"atom": "O240", "bonds_angstrom": {"Al153": 1.744, "Al164": 1.8, "Al172": 1.952}, "bond_angles_degrees": [111.0, 116.0, 124.0], "iao_charge": -0.9, "iao_charge_in_the_clean_stack": -0.94}, {"atom": "O82", "bonds_angstrom": {"N271": 1.452, "Al172": 1.983, "Al171": 2.034}, "bond_angles_degrees": [90.3, 90.3, 114.8], "iao_charge": -0.52, "iao_charge_in_the_clean_stack": -0.87}, {"atom": "Al153", "bonds_angstrom": {"O202": 1.739, "O240": 1.744, "O254": 1.785, "O226": 1.799}, "bond_angles_degrees": [84.1, 94.3, 103.6, 106.0, 121.3, 146.1], "iao_charge": 1.32, "iao_charge_in_the_clean_stack": 1.29}, {"atom": "Al176", "bonds_angstrom": {"O239": 1.756, "O223": 1.812, "O202": 1.819, "O221": 1.85, "O228": 2.226}, "iao_charge": 1.35, "iao_charge_in_the_clean_stack": 1.31}], "new_bonds_angstrom": {"Ga18–O129": 2.08, "Zn47–O268": 2.09, "O73–Al151": 1.94, "O82–N271": 1.45, "O105–N271": 1.43, "O139–Al141": 2.18, "Al149–O246": 1.77, "Al182–N271": 1.94}, "broken_bonds_angstrom": {"In40–O105": 3.58, "Zn47–O240": 3.14, "O82–Al153": 2.58, "O82–Al176": 2.72, "Al151–O233": 2.64}, "largest_move_of_a_host_atom_angstrom": {"within 5 Å": 1.18, "beyond": 0.61}, "localised_orbitals": [{"eV": -0.03, "spin": "both", "filling": 1.0, "share_on_the_near_atoms": 0.95, "largest_shares": {"N271": 0.53, "O82": 0.21}}], "included_correction_for_periodic_images_eV": 0.85, "near_atoms_angstrom": {"N271": [1.05, 0.15, 0.77], "Al182": [-0.33, 1.39, 1.35], "O105": [1.98, 0.8, -0.11], "Al179": [-2.08, -0.29, -0.71], "O62": [-1.91, 0.98, 0.55], "O112": [-1.26, 0.07, -2.2], "O82": [1.84, -0.24, 1.92], "O106": [-1.81, -2.0, -0.32], "Al149": [2.61, -0.54, -1.09], "O210": [-0.58, 0.44, 2.79], "Al171": [0.23, -1.18, 2.73], "O130": [1.63, -0.31, -2.5], "O113": [0.76, 2.79, 1.26], "O229": [0.91, -2.57, 1.87], "O204": [2.72, -1.9, -0.07], "In31": [0.04, -1.5, -2.99], "Al169": [2.24, 2.5, 0.37], "O84": [-0.68, 3.07, -1.29], "Al172": [2.78, -1.98, 1.74], "O216": [-3.85, -0.51, -0.78], "O254": [3.64, 2.24, 1.31], "O246": [4.17, -0.22, -1.85], "O228": [0.73, -1.13, 4.44], "Al153": [4.25, 0.69, 1.96], "In40": [3.05, 0.85, -3.53], "O240": [4.47, -1.02, 1.66], "O239": [1.6, 1.13, 4.63], "O221": [2.93, -1.9, 3.81], "Al176": [2.74, -0.19, 4.49], "O226": [-5.21, 1.17, 1.16], "Zn47": [-5.43, 0.6, -0.8], "O90": [2.24, 2.54, -4.37], "O202": [4.06, 0.78, 3.69], "Al164": [-4.95, -1.71, 2.19], "O78": [3.53, -0.84, -4.57], "O268": [5.23, 2.66, -0.88], "O103": [4.91, 1.81, -3.86], "O223": [3.45, -0.29, 6.15]}}, "change of HSE06's formation energy in a cell of twice the area, eV": 0.18}, {"charge": "+2", "formation_energy_eV": {"HSE06": 2.33, "HISS": 1.59, "r²SCAN": 4.14}, "in_HSE06": {"net_spin_moment_mu_B": 1, "atoms": [{"atom": "N271", "bonds_angstrom": {"O82": 1.386, "Al182": 1.962, "Al149": 2.085}, "bond_angles_degrees": [101.4, 102.3, 145.2], "iao_charge": -0.33}, {"atom": "In40", "bonds_angstrom": {"O78": 2.056, "O90": 2.071, "O130": 2.098, "O103": 2.139, "O246": 2.236}, "iao_charge": 1.24, "iao_charge_in_the_clean_stack": 1.28}, {"atom": "O105", "bonds_angstrom": {"Al149": 1.75, "Al169": 1.777, "Al153": 1.887}, "bond_angles_degrees": [96.4, 124.3, 126.6], "iao_charge": -0.93, "iao_charge_in_the_clean_stack": -0.91}, {"atom": "Zn47", "bonds_angstrom": {"O246": 1.948, "O216": 1.999, "O226": 2.063, "O268": 2.205}, "bond_angles_degrees": [72.9, 91.2, 106.0, 116.1, 127.5, 144.0], "iao_charge": 1.55, "iao_charge_in_the_clean_stack": 1.53}, {"atom": "O240", "bonds_angstrom": {"Al164": 1.778, "Al153": 1.795, "Al172": 1.935}, "bond_angles_degrees": [109.8, 120.8, 123.7], "iao_charge": -0.9, "iao_charge_in_the_clean_stack": -0.94}, {"atom": "O82", "bonds_angstrom": {"N271": 1.386, "Al171": 1.978, "Al172": 2.038}, "bond_angles_degrees": [93.6, 97.7, 115.5], "iao_charge": -0.44, "iao_charge_in_the_clean_stack": -0.87}, {"atom": "Al153", "bonds_angstrom": {"O202": 1.794, "O240": 1.795, "O226": 1.801, "O105": 1.887, "O254": 1.916}, "iao_charge": 1.27, "iao_charge_in_the_clean_stack": 1.29}, {"atom": "Al176", "bonds_angstrom": {"O239": 1.762, "O202": 1.792, "O223": 1.81, "O221": 1.854, "O228": 2.26}, "iao_charge": 1.35, "iao_charge_in_the_clean_stack": 1.31}], "new_bonds_angstrom": {"Zn47–O268": 2.2, "O82–N271": 1.39, "O105–Al153": 1.89, "Al149–O246": 1.97, "Al149–N271": 2.09, "Al182–N271": 1.96}, "broken_bonds_angstrom": {"In40–O105": 3.45, "Zn47–O240": 3.05, "O82–Al153": 2.67, "O82–Al176": 2.87}, "largest_move_of_a_host_atom_angstrom": {"within 5 Å": 1.15, "beyond": 0.36}, "hirshfeld_spins": {"N271": 0.65, "O82": 0.19}, "hyperfine_couplings_MHz": [{"atom": "N271", "isotope": "N-14", "isotropic": 30.4, "principal_values": [-8.9, -7.4, 107.4]}, {"atom": "O82", "isotope": "O-17", "isotropic": -19.8, "principal_values": [-87.6, 12.5, 15.5]}, {"atom": "Al182", "isotope": "Al-27", "isotropic": -22.5, "principal_values": [-24.2, -23.3, -19.9]}, {"atom": "O105", "isotope": "O-17", "isotropic": -4.7, "principal_values": [-15.0, 0.3, 0.5]}], "localised_orbitals": [{"eV": -0.39, "spin": "down", "filling": 1.0, "share_on_the_near_atoms": 0.54, "largest_shares": {"N271": 0.23, "O82": 0.12, "O207": 0.07, "O64": 0.05}}, {"eV": 3.09, "spin": "down", "filling": 0.0, "share_on_the_near_atoms": 0.95, "largest_shares": {"N271": 0.6, "O82": 0.17}}], "included_correction_for_periodic_images_eV": 0.31, "near_atoms_angstrom": {"N271": [0.99, 0.02, 0.6], "Al182": [-0.34, 1.33, 1.21], "O62": [-1.98, 1.01, 0.5], "Al179": [-2.2, -0.27, -0.74], "O82": [1.65, -0.29, 1.78], "O112": [-1.38, 0.08, -2.22], "Al149": [2.45, -0.4, -0.82], "O130": [1.5, -0.08, -2.26], "O106": [-1.86, -1.97, -0.32], "O210": [-0.63, 0.47, 2.71], "Al171": [0.15, -1.17, 2.71], "O113": [0.83, 2.68, 1.14], "In31": [0.02, -1.4, -2.94], "O229": [0.85, -2.59, 1.88], "O204": [2.69, -1.94, -0.06], "O105": [3.19, 0.93, 0.04], "O84": [-0.67, 3.04, -1.29], "Al169": [2.45, 2.51, 0.38], "Al172": [2.78, -1.99, 1.73], "O216": [-3.96, -0.51, -0.8], "Al153": [4.1, 0.76, 1.68], "O246": [4.1, -0.41, -1.92], "O228": [0.7, -1.11, 4.41], "In40": [2.99, 0.84, -3.41], "O254": [3.67, 2.63, 1.62], "O240": [4.44, -1.0, 1.62], "O239": [1.59, 1.16, 4.63], "O221": [2.9, -1.89, 3.77], "Al176": [2.75, -0.16, 4.43], "O202": [3.94, 0.78, 3.47], "Zn47": [5.36, 0.58, -0.81], "O90": [2.21, 2.51, -4.35], "O226": [-5.27, 1.26, 1.1], "Al164": [-4.99, -1.65, 2.16], "O78": [3.4, -0.84, -4.52], "O268": [5.18, 2.77, -0.86], "O103": [4.87, 1.79, -3.79], "O223": [3.49, -0.27, 6.07]}}, "change of HSE06's formation energy in a cell of twice the area, eV": 0.2}, {"charge": "+1", "formation_energy_eV": {"HSE06": 3.75, "HISS": 3.59, "r²SCAN": 4.69}, "in_HSE06": {"net_spin_moment_mu_B": 0, "atoms": [{"atom": "N271", "bonds_angstrom": {"O82": 1.561, "Al149": 1.867, "Al182": 1.892, "Al171": 2.007}, "bond_angles_degrees": [65.0, 90.0, 90.6, 105.7, 131.3, 136.8], "iao_charge": -0.68}, {"atom": "In40", "bonds_angstrom": {"O78": 2.085, "O130": 2.111, "O90": 2.134, "O246": 2.136, "O103": 2.151}, "iao_charge": 1.26, "iao_charge_in_the_clean_stack": 1.28}, {"atom": "O105", "bonds_angstrom": {"Al149": 1.749, "Al169": 1.769, "Al153": 1.958}, "bond_angles_degrees": [92.6, 117.6, 120.5], "iao_charge": -0.92, "iao_charge_in_the_clean_stack": -0.91}, {"atom": "O82", "bonds_angstrom": {"N271": 1.561, "Al171": 1.953, "Al172": 1.997}, "bond_angles_degrees": [68.6, 92.2, 110.5], "iao_charge": -0.55, "iao_charge_in_the_clean_stack": -0.87}, {"atom": "Al153", "bonds_angstrom": {"O202": 1.803, "O240": 1.831, "O226": 1.871, "O254": 1.874, "O105": 1.958}, "iao_charge": 1.25, "iao_charge_in_the_clean_stack": 1.29}, {"atom": "Al176", "bonds_angstrom": {"O239": 1.768, "O202": 1.809, "O223": 1.838, "O221": 1.867, "O228": 2.096}, "iao_charge": 1.33, "iao_charge_in_the_clean_stack": 1.31}], "new_bonds_angstrom": {"O82–N271": 1.56, "O105–Al153": 1.96, "Al149–N271": 1.87, "Al156–O210": 2.14, "Al171–N271": 2.01, "Al182–N271": 1.89}, "broken_bonds_angstrom": {"In40–O105": 3.13, "O82–Al153": 2.35, "O82–Al176": 2.6}, "largest_move_of_a_host_atom_angstrom": {"within 5 Å": 0.97, "beyond": 0.21}, "localised_orbitals": [{"eV": -0.26, "spin": "both", "filling": 1.0, "share_on_the_near_atoms": 0.76, "largest_shares": {"N271": 0.42, "O82": 0.15, "O229": 0.07, "O207": 0.06}}], "included_correction_for_periodic_images_eV": 0.08, "near_atoms_angstrom": {"N271": [0.7, -0.12, 0.87], "Al182": [-0.33, 1.38, 1.38], "Al149": [1.93, -0.35, -0.52], "Al179": [-2.13, -0.34, -0.6], "O62": [-1.96, 0.96, 0.64], "O112": [-1.39, 0.06, -2.12], "O130": [1.46, -0.13, -2.17], "O82": [1.86, -0.21, 1.91], "O106": [-1.73, -2.05, -0.29], "Al171": [0.23, -1.05, 2.58], "O113": [0.83, 2.73, 1.15], "O210": [-0.56, 0.63, 2.97], "O105": [3.03, 0.93, -0.08], "In31": [-0.03, -1.42, -2.91], "O204": [2.65, -1.86, -0.04], "O84": [-0.69, 3.07, -1.28], "O229": [0.96, -2.61, 1.99], "Al169": [2.41, 2.55, 0.32], "Al172": [2.8, -1.97, 1.76], "Al153": [3.97, 0.78, 1.63], "In40": [3.07, 0.77, -3.2], "O228": [0.79, -1.04, 4.35], "O254": [3.62, 2.62, 1.57], "O246": [4.34, -0.47, -2.02], "O240": [4.51, -0.96, 1.5], "O239": [1.61, 1.24, 4.65], "Al176": [2.68, -0.14, 4.38], "O221": [2.97, -1.88, 3.77], "O202": [3.92, 0.78, 3.44], "O90": [2.2, 2.42, -4.24], "O226": [-5.33, 1.26, 1.02], "O78": [3.39, -0.85, -4.47], "O103": [4.87, 1.77, -3.8], "O223": [3.46, -0.25, 6.04]}}, "change of HSE06's formation energy in a cell of twice the area, eV": 0.02, "higher_forms_without_the_electronic_search": {"HSE06": [{"eV_higher": 0.15, "net_spin_moment_mu_B": 0, "new_bonds_angstrom": {"O82–N271": 1.56, "Al149–N271": 1.87, "Al156–O210": 2.14, "Al171–N271": 1.98, "Al182–N271": 1.9}, "broken_bonds_angstrom": {"O82–Al176": 2.68}}], "r²SCAN": [{"eV_higher": 0.16, "net_spin_moment_mu_B": 0, "new_bonds_angstrom": {"O82–N271": 1.61, "Al149–N271": 1.87, "Al156–O210": 2.15, "Al171–N271": 1.99, "Al182–N271": 1.91}, "broken_bonds_angstrom": {"O82–Al176": 2.67}}, {"eV_higher": 0.22, "net_spin_moment_mu_B": 0, "new_bonds_angstrom": {"In31–O218": 2.31, "O112–N271": 1.6, "Al149–N271": 1.87, "Al179–N271": 1.97, "Al182–N271": 1.93}, "broken_bonds_angstrom": {"In31–O112": 2.61}}, {"eV_higher": 0.62, "net_spin_moment_mu_B": 0, "new_bonds_angstrom": {"Ga11–O264": 2.25, "Zn44–O104": 2.22, "O82–Al149": 1.9, "O84–Al182": 2.14, "O130–N271": 1.6, "Al149–N271": 1.84, "Al179–N271": 2.14, "Al182–N271": 1.92}, "broken_bonds_angstrom": {"In40–O130": 2.7, "Zn44–O264": 2.42, "O82–Al176": 2.78}}, {"eV_higher": 0.74, "net_spin_moment_mu_B": 0, "new_bonds_angstrom": {"Ga11–O264": 2.28, "Zn44–O104": 2.18, "O84–Al182": 1.92, "Al149–N271": 1.92, "Al179–N271": 2.1, "Al182–N271": 1.92, "O210–N271": 1.65}, "broken_bonds_angstrom": {"Zn44–O264": 2.47, "O79–Al161": 2.56}}]}}, {"charge": "0", "formation_energy_eV": {"HSE06": 5.39, "HISS": 5.49, "r²SCAN": 5.32}, "in_HSE06": {"net_spin_moment_mu_B": 1, "atoms": [{"atom": "N271", "bonds_angstrom": {"Al149": 1.84, "Al182": 1.878, "Al179": 2.016}, "bond_angles_degrees": [92.6, 126.1, 134.4], "iao_charge": -0.78}], "new_bonds_angstrom": {"Al149–N271": 1.84, "Al179–N271": 2.02, "Al182–N271": 1.88}, "largest_move_of_a_host_atom_angstrom": {"within 5 Å": 0.13, "beyond": 0.07}, "hirshfeld_spins": {"N271": 0.72}, "hyperfine_couplings_MHz": [{"atom": "N271", "isotope": "N-14", "isotropic": 19.7, "principal_values": [-18.1, -17.4, 94.6]}, {"atom": "Al149", "isotope": "Al-27", "isotropic": -31.7, "principal_values": [-33.7, -33.2, -28.1]}, {"atom": "Al182", "isotope": "Al-27", "isotropic": -30.4, "principal_values": [-32.0, -30.2, -29.1]}, {"atom": "O112", "isotope": "O-17", "isotropic": -9.4, "principal_values": [-31.2, 1.4, 1.6]}], "localised_orbitals": [{"eV": 2.97, "spin": "down", "filling": 0.0, "share_on_the_near_atoms": 0.88, "largest_shares": {"N271": 0.6}}], "included_correction_for_periodic_images_eV": 0.0, "near_atoms_angstrom": {"N271": [0.0, 0.0, 0.0], "Al149": [1.64, -0.31, -0.77], "Al182": [-0.47, 1.49, 1.04], "Al179": [-1.91, -0.32, -0.56], "O62": [-2.19, 1.22, 0.48], "O112": [-1.48, 0.03, -2.25], "O210": [-0.52, 0.61, 2.59], "O106": [-1.74, -2.15, -0.43], "Al171": [0.38, -0.95, 2.61], "O105": [2.52, 1.17, -0.9], "O130": [1.5, -0.55, -2.49], "O113": [0.8, 2.76, 1.01], "O204": [2.6, -1.63, -0.14], "O229": [0.96, -2.4, 1.78], "O82": [2.25, -0.22, 2.22], "In31": [-0.19, -1.53, -2.94], "O84": [-0.72, 3.06, -1.32]}}, "change of HSE06's formation energy in a cell of twice the area, eV": 0.0, "higher_forms_without_the_electronic_search": {"HSE06": [{"eV_higher": 0.1, "net_spin_moment_mu_B": 1, "new_bonds_angstrom": {"O115–Al182": 1.88, "Al149–N271": 1.88, "Al171–N271": 1.99, "Al179–N271": 1.96}}], "r²SCAN": [{"eV_higher": 0.06, "net_spin_moment_mu_B": 1, "new_bonds_angstrom": {"Al149–N271": 1.85, "Al171–N271": 2.01, "Al182–N271": 1.88}}, {"eV_higher": 0.12, "net_spin_moment_mu_B": 1, "new_bonds_angstrom": {"O115–Al182": 1.88, "Al149–N271": 1.88, "Al171–N271": 1.99, "Al179–N271": 1.96}}]}}, {"charge": "−1", "formation_energy_eV": {"HSE06": 6.81, "HISS": 7.59, "r²SCAN": 5.97}, "in_HSE06": {"net_spin_moment_mu_B": 0, "atoms": [{"atom": "N271", "bonds_angstrom": {"Al149": 1.83, "Al182": 1.853, "Al179": 1.986, "Al171": 2.005}, "bond_angles_degrees": [87.8, 91.2, 111.9, 118.4, 118.7, 122.5], "iao_charge": -1.13}], "new_bonds_angstrom": {"Al149–N271": 1.83, "Al171–N271": 2.01, "Al179–N271": 1.99, "Al182–N271": 1.85}, "largest_move_of_a_host_atom_angstrom": {"within 5 Å": 0.22, "beyond": 0.14}, "localised_orbitals": [{"eV": 0.2, "spin": "both", "filling": 1.0, "share_on_the_near_atoms": 0.81, "largest_shares": {"N271": 0.44, "O106": 0.08, "O229": 0.07}}, {"eV": 0.31, "spin": "both", "filling": 1.0, "share_on_the_near_atoms": 0.84, "largest_shares": {"N271": 0.36, "O112": 0.18, "O229": 0.07, "O82": 0.06}}], "included_correction_for_periodic_images_eV": 0.09, "near_atoms_angstrom": {"N271": [0.01, -0.22, 0.49], "Al149": [1.51, -0.34, -0.55], "Al179": [-1.76, -0.33, -0.39], "Al182": [-0.42, 1.42, 1.24], "O62": [-2.12, 1.25, 0.59], "Al171": [0.34, -0.89, 2.35], "O112": [-1.45, 0.05, -2.11], "O130": [1.42, -0.59, -2.31], "O106": [-1.63, -2.2, -0.53], "O105": [2.42, 1.14, -0.8], "O210": [-0.51, 0.72, 2.89], "O113": [0.78, 2.75, 1.09], "O204": [2.59, -1.66, -0.06], "In31": [-0.27, -1.58, -2.76], "O82": [2.33, -0.18, 2.19], "O229": [1.05, -2.52, 1.94], "O84": [-0.7, 3.09, -1.33]}}, "change of HSE06's formation energy in a cell of twice the area, eV": 0.01}], "to_add_to_HSE06's_formation_energies_eV": {"with O from amorphous Al₂O₃ that is in equilibrium with the element Al": -5.0}, "agreement_of_the_functionals": {"formation_energies_of_one_sign": "5 of 7"}, "run_times": ["r²SCAN relaxation in our DFT code, 23 runs (270 atoms): 64 to 993 s each on 16 vCPUs (AMD EPYC, Intel Xeon).", "search of the defect's forms with the learned potential PET-MAD, 2 runs (270 atoms): 197 to 582 s each on 16 vCPUs (AMD EPYC).", "r²SCAN single point with a search for lower states in our DFT code, 6 runs (270 atoms): 129 to 246 s each on 16 vCPUs (AMD EPYC).", "r²SCAN rough single points on the proposed forms in our DFT code, 3 runs (270 atoms): 86 to 142 s each on 16 vCPUs (AMD EPYC).", "relaxations with a learned potential, and not DFT, 6 runs (270 atoms): 8 to 17 s each on one shared H100.", "HSE06 relaxation in our DFT code, 6 runs (270 to 540 atoms): 25 to 81 s each on one H200.", "HSE06 single point with a search for lower states in our DFT code (270 atoms): 598 s on 32 vCPUs (AMD EPYC).", "HSE06 relaxation in our DFT code, 11 runs (270 to 540 atoms): 19 to 123 s each on one H100.", "HSE06 relaxation in our DFT code, 2 runs (270 atoms): 573 to 628 s each on 16 vCPUs (AMD EPYC).", "HSE06 single point with a search for lower states in our DFT code, 9 runs (270 atoms): 39 to 217 s each on one H100.", "HSE06 single point with a search for lower states in our DFT code, 2 runs (270 atoms): 36 to 41 s each on one H200.", "r²SCAN relaxation in our DFT code, 9 runs (270 atoms): 17 to 39 s each on one H100.", "r²SCAN single point with a search for lower states in our DFT code, 2 runs (270 atoms): 16 to 17 s each on one H100.", "HISS single point with a search for lower states in our DFT code, 4 runs (270 atoms): 56 to 73 s each on one H100.", "HISS single point with a search for lower states in our DFT code (270 atoms): 909 s on 32 vCPUs (Intel Xeon).", "HISS single point with a search for lower states in our DFT code, 3 runs (270 atoms): 52 to 70 s each on one H200.", "TASK single point with a search for lower states in our DFT code, 3 runs (270 atoms): 16 to 17 s each on one H100.", "TASK single point with a search for lower states in our DFT code, 5 runs (270 atoms): 136 to 324 s each on 16 vCPUs (AMD EPYC)."]}